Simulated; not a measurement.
{"formula": "Sc2GaSi2", "space_group": "P4/mbm", "property": "optical response and colour of a metal", "method": {"name": "r²SCAN", "program": "dft", "known_error": "In our tests on 21 metals, its reflectance near 633 nm missed the measured one by 4 percentage points in the median, but by 19 to 28 in copper, TiN and AuAl₂, and in an earlier test by 38 in VN."}, "notes": ["The spectrum is that of independent particles, without local fields or spin–orbit coupling. The free electrons' damping isn't calculated, but taken as 0.1 eV. The transitions between bands are smeared by 0.1 eV, and their lifetimes, which would smooth peaks and dips, are left out.", "A reflectance is a flat surface's at normal incidence, and the colour is that of its mirror reflection in daylight. They and ε are means over polarisations. The film is free-standing and has that mean ε, and the sunlight is AM1.5G. The sphere is far smaller than the wavelength, and a value for a range is a mean over photon energy. The dip is the lowest clear local minimum from 390 to 750 nm, and its place is only rough.", "The lowest plasmon is taken as the first energy at which ε₁ rises through zero with an ε₂ under 2, or under 5 if that zero is sharp. The strongest peak of energy loss can lie far higher. Over 8 eV ε₁ often grazes zero, so the plasmon can be many eV wide, and another zero could have counted. Its energy hasn't been tested against measurement."], "structure": {"cell": {"a": 6.593, "c": 3.982}, "sites": [["Sc", "4g", 0.177, 0.677, 0], ["Ga", "2b", 0, 0, 0.5], ["Si", "4h", 0.3756, 0.8756, 0.5]], "relaxed_in": "r²SCAN", "starting_structure": "a calculated one from the Alexandria database"}, "values": {"unscreened_plasma_energy_of_free_electrons_eV": 3.78, "least_unscreened_plasma_energy_over_polarisations_eV": 3.39, "polarisation_of_plasmon_and_onset": "across c", "lowest_plasmon_eV": 15.85, "interband_onset_eV": null, "reflectance_percent": {"450 nm": 57, "550 nm": 53, "633 nm": 53, "650 nm": 52}, "permittivity_at_633_nm": {"ε1": 8.2, "ε2": 24}, "dip_in_reflectance": {"wavelength_nm": 690, "reflectance_percent": 52}, "interband_ε2": {"0.5 eV": 42, "0.75 eV": 38, "1 eV": 31, "1.25 eV": 23, "1.5 eV": 24, "2 eV": 24, "3 eV": 21, "5 eV": 10}, "colour_CIELAB": {"L*": 78, "a*": 1, "b*": -3, "C*": 3}, "sunlight_absorbed_by_an_opaque_piece_percent": 44, "daylight_through_a_10_nm_film_percent": 18, "width_of_hyperbolic_range_eV": 0.0, "absorption_of_a_small_sphere_in_water_um2_per_um3": {"400 to 700 nm": 10, "700 to 1350 nm": 4.9}, "mean_interband_ε2_from_800_to_2500_nm": 31}, "ground_state": {"method": "r²SCAN", "program": "dft", "energy_above_hull_meV_per_atom": 34, "magnetic_order": "none"}, "notes_on_the_results": {"notes": ["The free electrons' plasma energy is 3.78 eV (4.0 across c and 3.4 along c). The plasmon is given for light polarised across c, where the crystal conducts best. That polarisation's ε₁ first rises through zero at 1.14 eV, but with an ε₂ of 29 that is too damped to count as a plasmon. The lowest zero that is sharp, or has little loss, is the plasmon at 15.85 eV.", "For light polarised across c, the ε₂ of the transitions between bands is already over 1 at 0.3 eV, the lowest energy that is looked at, so no onset is given. A clear window, in which it stays under 1 just above the plasmon, is looked for only where the plasmon lies under 5 eV.", "The absorption of a small sphere of it in water has no strong, clear peak between 0.5 and 5 eV, but rises to 53 μm² per μm³ by 5 eV. The sphere's plasmon needs ε₁ near −3.5 and a small ε₂.", "From 3.98 eV to 4.90 eV, ε₁ is negative for one polarisation and positive for another, and that is the widest of several such stretches. But to count as hyperbolic it has to be larger in size than ε₂ in both, and no such range is 0.05 eV wide. Within that stretch it comes nearest at 4.68 eV, where ε is −4.5 + 9.8i across c and 3.0 + 11i along c."]}, "run_times": {"this_property": ["r²SCAN single point with independent-particle optics (10 atoms, 350 k-points, 175-point k-mesh for the optics, 116 bands, k·p interpolation between the k-points): 79 s on 4 vCPUs (Intel Xeon)."]}}